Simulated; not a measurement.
{"formula": "CaSi2", "space_group": "P-3m1", "property": "relaxed structure and formation energy", "method": {"name": "r²SCAN", "program": "dft", "known_error": "On alloys and other crystals with few anions or none in our tests, it missed measured formation enthalpies by 0.05 eV per atom and volumes by 1.5% on average. Its competing phases and elements may have used one too. Put on one zero, their energies agreed within 0.13 meV per atom in nine of ten, but about one magnetic run in fifty ended in another state."}, "notes": ["A learned potential took the relaxation's first steps, and DFT finished it. No distortion of lower symmetry was looked for, except any that an order of spins or orbitals brings, so the crystal may be unstable against one.", "The hull is built from a list of measured and predicted phases of these elements, in the same method. Most of those were relaxed by a learned potential and then loosely by DFT, which in a few left the potential's cell as it was.", "The states at the Fermi level are averaged over about 0.1 eV.", "The formation energy is relative to fcc Ca and diamond Si.", "A real form can lie above another if it is made at high pressure or temperature. DFT can also misrank two forms, as r²SCAN puts rutile above anatase, and hcp Co above bcc."], "values": {"formation_energy_eV_per_atom": -0.411, "energy_above_hull_meV_per_atom": 20, "cohesive_energy_eV_per_atom": 4.22, "band_gap_eV": 0.0, "states_at_fermi_level_per_eV_per_atom": 0.16, "unenhanced_sommerfeld_coefficient_mJ_per_K2_per_mol_of_atoms": 0.37, "density_g_per_cm3": 2.49, "volume_Å3_per_atom": 21.41, "magnetic_order": "none", "dimensions_of_bonding": 3, "is_polar": false, "nearest_neighbours_Å": {"Si–Si": 2.39, "Ca–Si": 3.03}, "neighbours": {"Ca": "6 Si at 3.03 Å [octahedron, angles 80 to 100°]", "Si": "3 Si at 2.39 Å and 3 Ca at 3.03 Å"}, "shortest_distances_of_other_pairs_Å": {"Ca–Ca": 3.88}, "lowest_mixture_of_other_formulas": [{"formula": "Ca3Si4", "space_group": "P6_3/m", "share_of_atoms": 0.778, "formation_energy_eV_per_atom": -0.534, "structure_is_from": "the Materials Project"}, {"formula": "Si", "share_of_atoms": 0.222}], "energy_above_that_mixture_meV_per_atom": 4}, "measured": ["Measured on CaSi2 (Cc type, tetragonal): band gap 0 eV (a metal, no gap).", "Measured on CaSi2 (6-layer polytype, R-3m): band gap 0 eV (metallic, no gap).", "Measured on CaSi2 (R-3m): density 2.5 g/cm³ (298 K).", "Measured on CaSi2 (C12, R-3m): density 2.5 g/cm³.", "Measured on CaSi2 (hexagonal, R-3m): density 2.456 g/cm³.", "Measured on CaSi2 (C12, R-3m): formation enthalpy -151 kJ/mol (298 K).", "Measured on CaSi2 (6-layer polytype, R-3m): formation enthalpy -0.3918 eV/atom (powder, 298 K, Knudsen effusion mass spectrometry and microbalance).", "Measured: volume 22.25 Å³/atom (diffraction)."], "structure": {"cell": {"a": 3.882, "c": 4.921}, "sites": [["Ca", "1a", 0, 0, 0], ["Si", "2d", "1/3", "2/3", 0.4149]], "relaxed_in": "r²SCAN", "before_relaxation": {"source": "a calculated one from the Materials Project", "space_group": "P-3m1", "cell": {"a": 3.884, "c": 4.918}, "sites": [["Ca", "1a", 0, 0, 0], ["Si", "2d", "1/3", "2/3", 0.4156]]}}, "notes_on_the_results": {"notes": ["The crystal lies 20 meV per atom above another structure of this formula, one from the Materials Project in space group R-3m. That structure has a formation energy of −0.431 eV per atom and 21.9 Å³ per atom, and is listed with 6 atoms in its primitive cell. On its own mesh of k-points, that structure's gap is zero in r²SCAN. The Materials Project or the COD lists a sample in that space group.", "The relaxed crystal is itself among the listed phases, one from the Materials Project, and the Materials Project or the COD lists a sample in its space group.", "No moments survive from a start with parallel spins.", "Its electrons could fill whole bands, but these overlap the next by at least 1.33 eV."]}, "run_times": {"relaxation_and_ground_state": ["The learned potential PET-MAD, first guess at the structure, which DFT may not use (3 atoms): 12 s on 4 vCPUs (Intel Xeon).", "r²SCAN single point, 3 runs (3 atoms): from 5 s (486 k-points, light settings) to 6 s (486 k-points, spin-polarised, light settings) on 4 vCPUs (AMD EPYC), summing to 17 s.", "r²SCAN relaxation (3 atoms, 800 k-points, 5 steps): 8 s on 4 vCPUs (AMD EPYC).", "r²SCAN relaxation (3 atoms, 3,888 k-points, 6 steps): 9 s on 16 vCPUs (AMD EPYC).", "r²SCAN single point with band energies (3 atoms, 800 k-points, bands at 394 k-points): 8 s on 4 vCPUs (AMD EPYC).", "Together these used 5.4 vCPU-minutes."]}}